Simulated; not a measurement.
{"formula": "CaTiSb(PO4)3", "space_group": "R3c", "property": "spin–orbit splittings at the band edges", "method": {"name": "r²SCAN with spin–orbit coupling", "program": "dft", "known_error": "In our tests on 11 semiconductors with no atom heavier than tellurium, r²SCAN's split-off energies were typically 5% under the measured ones (in Carrier and Wei, arXiv:cond-mat/0403409), while its gaps are usually too narrow, and its spin splittings have had only one test against measurement (Sakano et al., arXiv:1205.3005)."}, "notes": ["The bands, and so the gap, were made self-consistent with spin–orbit coupling, with no atom moved.", "Coordinates of k are in the reciprocal axes of the conventional cell.", "The remaining notes are on the crystal's structure and ground state.", "The gap in r²SCAN is typically 20 to 30% too narrow, by our tests."], "values": {"r²SCAN_gap_without_the_coupling_eV": 2.58, "r²SCAN_gap_with_the_coupling_eV": 2.57, "valence_top_at": "near k = (0, 0.37, 0.75)", "conduction_bottom_at": "Γ", "valence_spin_splitting_meV": 5, "valence_spin_splitting_coefficient_α_eV_Å": "under 0.05", "conduction_spin_splitting_meV": 0, "conduction_spin_splitting_coefficient_α_eV_Å": "under 0.05"}, "structure": {"cell": {"a": 8.821, "c": 21.826}, "sites": [["Ca", "6a", 0, 0, -0.0014], ["Ti", "6a", 0, 0, 0.1494], ["Sb", "6a", 0, 0, 0.3569], ["P", "18b", 0.0365, 0.2895, 0.2563], ["O", "18b", 0.031, 0.1954, 0.195], ["O", "18b", 0.0609, 0.2578, 0.9407], ["O", "18b", 0.1046, 0.2114, 0.3052], ["O", "18b", 0.1811, 0.483, 0.2503]], "relaxed_in": "r²SCAN", "starting_structure": "a calculated one from the Alexandria database"}, "ground_state": {"method": "r²SCAN", "program": "dft", "energy_above_hull_meV_per_atom": 65, "magnetic_order": "none"}, "notes_on_the_results": {"notes": ["Without the coupling, neither edge is a threefold level that lies clear of the other bands, so no split-off energy is given.", "Spins at the valence edge: the band's two branches lie 5.5 meV apart. The edge lies 0.125 Å⁻¹ from the zone-boundary point k = (0, 0.5, 1), where time reversal makes them meet, and 3.2 meV higher than the band there. Near that point they have no splitting that is linear in k, or one with a coefficient under 0.05 eV Å. The fit gives about 0.026, which is too small to be resolved here.", "Spins at the conduction edge: the band's two branches lie within 1 meV of each other. Near Γ they have no splitting that is linear in k, or one with a coefficient under 0.05 eV Å. The fit gives about 0.013, which is too small to be resolved here."]}, "run_times": {"this_property": ["r²SCAN+SOC single point with band energies (36 atoms, 3×3×3 k-mesh, with a search for the band edges over many further k-points): 88 s on 16 vCPUs (AMD EPYC)."]}}